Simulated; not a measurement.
{"formula": "Ca2FeWO6", "space_group": "P-1", "property": "relaxed structure and formation energy", "method": {"name": "r²SCAN+U (U = 2.5 eV on Fe and 3 eV on W)", "program": "dft", "known_error": "On oxides and halides with a U in our tests, it missed measured formation enthalpies by 0.03 eV per atom and volumes by 1% on average. Its competing phases and elements may have used any of our builds. Put on one zero, their energies agreed within 0.13 meV per atom in nine of ten, but about one magnetic run in fifty ended in another state."}, "notes": ["A learned potential took the relaxation's first steps, and DFT finished it. No distortion of lower symmetry was looked for, except any that an order of spins or orbitals brings, so the crystal may be unstable against one.", "The values with spin–orbit coupling rest on a further run, with no atom moved and the spins started along c. All the others leave it out.", "The hull is built from a list of measured and predicted phases of these elements, in the same method. Most of those were relaxed by a learned potential and then loosely by DFT, which in a few left the potential's cell as it was.", "The energies of the metals with a U, and of O₂, F₂ and Cl₂, each have a shift that is fitted to measured formation enthalpies.", "A label such as O1 counts that element's sites, in the structure's order.", "The formation energy is relative to fcc Ca, Fe's fitted energy, W's fitted energy and O₂'s fitted energy.", "Its gap is called direct or indirect in the zone of the magnetic cell, which is twice as large as the crystal's primitive cell and folds its bands.", "The formation energy isn't corrected for spin–orbit coupling.", "In our tests on oxides, the gap in r²SCAN with a U missed measured ones by 0.5 eV on average, and was about as often too wide as too narrow.", "r²SCAN+U can choose the wrong magnetic order, or give one to a crystal that really has none."], "caution": "Some of these results are doubtful; see the notes after them.", "structure": {"cell": {"a": 5.491, "b": 5.453, "c": 5.533, "alpha": 119.15, "beta": 91.33, "gamma": 118.81}, "sites": [["Ca", "2i", 0.2521, 0.5001, 0.7314], ["Fe", "1a", 0, 0, 0], ["W", "1f", 0.5, 0, 0.5], ["O", "2i", 0.1971, 0.8873, 0.6701], ["O", "2i", 0.2727, 0.5373, 0.1648], ["O", "2i", 0.3178, 0.1176, 0.3125]], "relaxed_in": "r²SCAN+U (U = 2.5 eV on Fe and 3 eV on W)", "before_relaxation": {"source": "a calculated one from the Alexandria database", "space_group": "P-1", "cell": {"a": 5.574, "b": 5.576, "c": 5.592, "alpha": 119.11, "beta": 90.96, "gamma": 119.31}, "sites": [["Ca", "2i", 0.2531, 0.501, 0.7287], ["Fe", "1a", 0, 0, 0], ["W", "1f", 0.5, 0, 0.5], ["O", "2i", 0.1965, 0.8793, 0.6725], ["O", "2i", 0.2728, 0.5391, 0.1611], ["O", "2i", 0.3142, 0.119, 0.3184]]}}, "values": {"formation_energy_eV_per_atom": -2.65, "energy_above_hull_meV_per_atom": 25, "band_gap_eV": 1.61, "gap_is_direct": false, "least_direct_gap_eV": 1.66, "density_g_per_cm3": 5.79, "volume_Å3_per_atom": 11.94, "magnetic_order": "antiferromagnetic", "kind_of_order_is_decided_in_this_method": true, "net_moment_μB_per_formula_unit": 0.0, "band_gap_with_spin_orbit_eV": 1.55, "dimensions_of_bonding": 3, "is_polar": false, "nearest_neighbours_Å": {"W–O": 1.91, "Fe–O": 2.04, "Ca–O": 2.3}, "neighbours": {"Ca": "8 O (5 at 2.30 to 2.44 and 3 at 2.78 to 3.05 Å) [4 more O at 3.17 to 3.24 Å]", "Fe": "6 O (2 at 2.04, 2 at 2.13 and 2 at 2.18 Å) [FeO₆ octahedron, angles 85 to 95°]", "W": "6 O (2 at 1.91 and 4 at 1.92 Å) [WO₆ octahedron]", "O1": "1 W at 1.92 Å, 1 Fe at 2.13 Å and 3 Ca (1 at 2.37, 1 at 2.44 and 1 at 3.05 Å)", "O2": "1 W at 1.91 Å, 1 Fe at 2.18 Å and 3 Ca (1 at 2.30, 1 at 2.78 and 1 at 2.88 Å)", "O3": "1 W at 1.92 Å, 1 Fe at 2.04 Å (W–O–Fe 153°) and 2 Ca at 2.40 and 2.43 Å"}, "shortest_distances_of_other_pairs_Å": {"Ca–W": 3.29, "Ca–Fe": 3.33, "Ca–Ca": 3.73, "Fe–W": 3.85}, "lowest_mixture_of_other_formulas": [{"formula": "Ca3WO6", "space_group": "R-3", "share_of_atoms": 0.5, "formation_energy_eV_per_atom": -3.064, "structure_is_from": "the Materials Project"}, {"formula": "CaWO4", "space_group": "I4_1/a", "share_of_atoms": 0.3, "formation_energy_eV_per_atom": -2.815, "structure_is_from": "the Materials Project"}, {"formula": "Fe3O4", "space_group": "Imma", "share_of_atoms": 0.175, "formation_energy_eV_per_atom": -1.65, "structure_is_from": "the Materials Project"}, {"formula": "Fe", "share_of_atoms": 0.025}], "energy_above_that_mixture_meV_per_atom": 15}, "notes_on_the_results": {"notes": ["Through its 8 O, Ca shares a face with 1 W, edges with 5 Ca, 4 Fe and 2 W, and corners with 4 Ca and 1 W. Through its 6 O, Fe shares edges with 8 Ca, and corners with 6 W. Through its 6 O, W shares faces with 2 Ca, edges with 4 Ca, and corners with 2 Ca and 6 Fe.", "The crystal lies 25 meV per atom above another structure of this formula, one from the Materials Project in space group P2_1/c. That structure has a formation energy of −2.676 eV per atom and 11.8 Å³ per atom, and is listed with 20 atoms in its primitive cell. On its own mesh of k-points, that structure's gap is 1.6 eV in r²SCAN+U (a full calculation may find another magnetic order, and a gap that differs by about 1 eV).", "The Ca₃WO₆ in the mixture lies 8 meV per atom below a measured form, which is in space group P2_1/c (COD 1563081).", "The lowest calculated mixture of competing phases rests on the fitted energy of Fe, with which that metal's compounds are usually off by 0.1 eV for each of its atoms, and seldom by over 0.3. Alloys and other metal-rich compounds of Fe are left out in r²SCAN+U, and one of them might lower the mixture.", "Occupations of the d shells' natural orbitals, out of 1 for each spin, with U = 2.5 eV on Fe and 3 eV on W: Fe, majority 1.00 × 2, 0.99 × 3 and minority 0.96, 0.13, 0.09, 0.04 × 2; W, 0.40, 0.39, 0.36, 0.34, 0.33 in both spins.", "The electrons with a U may settle in several states, and this is the lowest that a search found in this cell."]}, "run_times": {"relaxation_and_ground_state": ["The learned potential PET-OMat, first guess at the structure, which DFT may not use (10 atoms): 8 s on 4 vCPUs (Intel Xeon).", "r²SCAN+U single point, 16 runs: from 6 s (10 atoms, 48 k-points, light settings) to 35 s (10 atoms, 4×4×4 k-mesh, spin-polarised) on 4 vCPUs (AMD EPYC), summing to 5.2 min.", "r²SCAN+U single point, 2 runs (20 atoms, spin-polarised): 9 s (32 k-points, light settings) and 46 s (196 k-points) on 16 vCPUs (AMD EPYC).", "r²SCAN+U search for the lowest filling of the orbitals, 2 runs (spin-polarised, light settings): 2.0 min (10 atoms, 3×3×3 k-mesh) and 2.1 min (20 atoms, 12 k-points) on 4 vCPUs (AMD EPYC).", "r²SCAN+U relaxation, 3 runs (10 atoms, spin-polarised): from 25 s (4×4×4 k-mesh, 10 steps) to 40 s (392 k-points, 2 steps) on 16 vCPUs (AMD EPYC), summing to 92 s.", "r²SCAN+U single point with band energies, 3 runs (20 atoms, spin-polarised): from 10 s (24 k-points, bands at 13 k-points) to 47 s (196 k-points, bands at 133 k-points) on 16 vCPUs (AMD EPYC), summing to 89 s.", "r²SCAN+U+SOC single point with band energies (20 atoms, 24 k-points, bands at 13 k-points): 32 s on 16 vCPUs (AMD EPYC).", "Together these used 1.8 vCPU-hours."]}}